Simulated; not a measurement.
{"formula": "Y2(CN2)3", "space_group": "R-3c", "property": "point defect", "of": {"defect": "Mg on Y's site"}, "method": {"name": "HSE06 supercell at one k-point, with the atoms held where r²SCAN left them after a search in PBEsol, and corrected for its size", "program": "VASP 6.6.1, with our DFT code for the band gap and the permittivities, and pydefect 0.10.1 for the correction", "known_error": "Only two deep acceptors' levels were checked, which were 0.06 and 0.13 eV deeper than measured; it binds localised holes less deeply than our study in r²SCAN, by up to 2 eV in the widest gaps."}, "notes": ["Charges from +3 to −1 were calculated, in a supercell of 66 atoms whose images lie 10.6 Å apart. There, at one mean-value k-point, away from Γ, VASP relaxed 13 defect structures with PBEsol, and then, with r²SCAN, the best at each charge that the defect held. A relaxation stops, often at its first step in the second functional, once it is predicted to gain under 4 meV more in the first or 8 meV in the second, and that gain is counted. One that runs out of steps may have up to 50 meV left. The size correction (after Kumagai and Oba) uses a static permittivity of 6.0 to 12.7 by axis.", "Only the nearest neighbours are listed, so longer bonds may be left out.", "The remaining notes are on the crystal's structure and ground state.", "The gap in r²SCAN is typically 20 to 30% too narrow, by our tests."], "caution": "Some of these results are doubtful; see the notes after them.", "values": {"host_band_gap_eV": 5.22, "stable_charges": [0, -1], "further_charges_may_be_stable": true, "transition_levels": [{"charges": "0/-1", "above_valence_band_eV": 0.64, "below_conduction_band_eV": 4.58}]}, "structure": {"cell": {"a": 6.451, "c": 29.738}, "sites": [["Y", "12c", 0, 0, 0.1635], ["C", "18e", 0.2926, 0, 0.25], ["N", "36f", 0.0065, 0.4143, 0.9553]], "relaxed_in": "r²SCAN", "starting_structure": "a calculated one from the Materials Project"}, "ground_state": {"method": "r²SCAN", "program": "our DFT code", "energy_above_hull_meV_per_atom": 7, "magnetic_order": "none"}, "notes_on_the_results": {"notes": ["VASP then ran HSE06 on three of the defect's structures and on the perfect cell, with the atoms held. Those are the states that were stable in r²SCAN or might become so, and the hybrid hasn't tested any other charge. The valence-band top is the perfect cell's highest level, moved by r²SCAN's step from its k-point to the true top, and the gap of 5.2 eV is HSE06's by our DFT code.", "As the Fermi level rises through the gap, the defect's charge goes from 0 to −1. (0/−1) lies 0.64 eV above the valence-band top and 4.58 eV below the conduction-band bottom. No positive state was found to be stable in the gap (but no starting structure put a second hole into the first one's distortion).", "Counting from the valence-band top, the study from r²SCAN's energies, in the same gap, has (0/−1) at 1.26 eV. That study's energy at a charge of 0 isn't plain r²SCAN's, whose self-interaction tends to spread a carrier. The trapped hole's energy is taken from its orbital, as calculated in the same structure without that carrier.", "At a charge of −1, it has 6 N at 2.22 to 2.30 Å, where Y had 6 N at 2.34 to 2.39 Å. At a charge of 0, with one unpaired electron and 73% of the atoms' spin on two N, it has 6 N at 2.19 to 2.31 Å, where Y had 6 N at 2.34 to 2.39 Å.", "With self-interaction taken out, the study in r²SCAN traps a hole 1.26 eV from the valence-band top, at a charge of 0. Methods can differ by half an eV or more on such a carrier, even on one structure.", "HSE06 often makes so wide a gap too narrow, by a few tenths of an eV or, in the widest, by over 2 eV, so levels may lie further from one edge or both than is given, and one just inside the true gap may be missed.", "The remaining notes are on the crystal's structure and ground state.", "The crystal lies 7 meV per atom above another structure of this formula, one built by analogy with a form of Tm₂C₃N₆, in space group C2/m."]}, "run_times": {"this_property": ["Our DFT code, r²SCAN single point (22 atoms, 36 k-points): 7 s on 4 vCPUs (AMD EPYC).", "Our DFT code, HSE06 single point with band energies (22 atoms, 25 k-points, bands at 4 k-points): 77 s on 16 vCPUs (AMD EPYC).", "Our DFT code, r²SCAN single point with band energies (22 atoms, 64 k-points, bands at 4 k-points): 10 s on 4 vCPUs (AMD EPYC).", "Our DFT code, r²SCAN DFPT Γ-point phonons, permittivity and Born charges with their ground state (22 atoms, 36 k-points, further k-points of its own for the field's response): 47 s on 16 vCPUs (Intel Xeon).", "pydefect, finite-size charge corrections, 21 runs: 2 to 6 s each on 4 vCPUs, summing to 60 s.", "Its runs, timed or not, include those on the perfect crystal, and the semilocal search for the defect's structures."]}}